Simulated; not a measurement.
{"formula": "Zr4Al11Ge", "space_group": "Pmmm", "property": "plasma frequency and Fermi velocity", "method": {"name": "r²SCAN", "program": "The DFT code and BoltzTraP2 26.3.1", "known_error": "In our tests on 28 metals, its plasma frequencies missed the measured ones by 13% in the median and were mostly too high, most of all in the magnets Fe and FeSn, at 1.7 and 2.6 times the measured."}, "notes": ["BoltzTraP2 interpolated the bands from 939 irreducible k-points. The sums over the Fermi surface are at 300 K, without spin–orbit coupling. The plasma frequency is Drude's, unscreened. All electrons are taken to have one mean free path λ, which isn't calculated. Correlations that make electrons heavier are left out."], "values": {"plasma_frequency_eV": 4.22, "rms_fermi_velocity_1e5_m_per_s": 6.27, "resistivity_times_mean_free_path_1e-16_ohm_m2": 19.3, "lowest_plasma_frequency_eV": 3.13, "highest_plasma_frequency_eV": 4.72, "resistivity_times_mean_free_path_along_best_axis_1e-16_ohm_m2": 15.7, "resistivity_times_mean_free_path_along_worst_axis_1e-16_ohm_m2": 34.0}, "structure": {"cell": {"a": 3.976, "b": 4.016, "c": 17.219}, "sites": [["Zr", "2q", 0, 0, 0.1198], ["Zr", "2t", 0.5, 0.5, 0.3831], ["Al", "1b", 0.5, 0, 0], ["Al", "1d", 0.5, 0, 0.5], ["Al", "1e", 0, 0.5, 0], ["Al", "2q", 0, 0, 0.3664], ["Al", "2r", 0, 0.5, 0.2488], ["Al", "2s", 0.5, 0, 0.2488], ["Al", "2t", 0.5, 0.5, 0.1238], ["Ge", "1g", 0, 0.5, 0.5]], "relaxed_in": "r²SCAN", "starting_structure": "a calculated one, made by putting other elements into a structure from the Materials Project or the Crystallography Open Database and relaxing it with the learned potential PET-OMat"}, "ground_state": {"method": "r²SCAN", "program": "dft", "energy_above_hull_meV_per_atom": 22, "magnetic_order": "none"}, "notes_on_the_results": {"notes": ["The plasma frequency is 4.72 eV along a, 4.63 along b and 3.13 along c, with a root mean square of 4.22. On their own k-mesh, these sums have 0.30 states per eV and atom at the Fermi level.", "The resistivity times λ is 15.7 × 10⁻¹⁶ Ω m² along b, 16.1 along a and 34.0 along c, with a harmonic mean of 19.3."]}, "run_times": {"this_property": ["r²SCAN single point with band energies, 7 runs (16 atoms, 180 k-points): from 10 s (bands at 66 k-points) to 41 s (bands at 939 k-points) on 16 vCPUs (AMD EPYC), summing to 2.2 min.", "BoltzTraP2, band interpolation and Boltzmann transport, 4 runs (16 atoms, 8 bands): from 4 s (66 irreducible k-points) to 10 s (939 irreducible k-points) on 4 vCPUs (AMD EPYC), summing to 26 s.", "Together these used 36 vCPU-minutes."]}}